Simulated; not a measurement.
{"formula": "Sr2InTeS5", "space_group": "Cmc2_1", "property": "orbital make-up of the electronic states", "method": {"name": "r²SCAN+rVV10, with Löwdin's projections of the states", "program": "our DFT code", "known_error": "In our tests on 61 crystals, our DFT code and VASP agreed within 0.05 eV on a centre and 1 point on a share nine times in ten, but another choice of orbitals often changes a share by 10 to 60% of itself, and typically moves a centre by 0.1 eV, or by 0.3 for an early metal's d and 0.7 for a metal's p."}, "notes": ["Our DFT code projects the states on free atoms' orbitals, made orthogonal by Löwdin's method, and our own script averages over energy, so counts and shares are approximate.", "A shell's centre is the mean energy of the middle 80% of its filled states, over all its element's atoms, and its marks are the means around their 10% and 90% points. Its count includes its share of the bonds, so a formally empty shell has one too.", "Energies are from the Fermi level, and states are counted down to −17 eV. A shell may have gaps between its marks, so its centre is a mean and needn't be a level. Weight in a distant band can pull a mark far out, and the centre too.", "Densities of states are of both spins, and are converged to about 5%, except beside narrow peaks and in dips. Those at the Fermi level are averaged over about 0.1 eV, so beside a steep edge they take in its tail.", "The rest of the states lies in shells that aren't named, such as most elements' outer s, or in no orbital, as between the atoms. Most metals' empty p shells aren't projected on, so their neighbours' counts and shares take in part of that weight.", "The empty d shell of Sr is projected on for the shares, and not for the counts.", "The d shell of Sr is wide enough to take in part of the neighbours' states, so its weight at the Fermi level can be too high.", "These states are calculated without spin–orbit coupling, which would split In 5p and Te 5p."], "values": {"filled_shells": {"In 5s": {"electrons_per_atom": 1.0, "centre_eV": -7.44, "lower_mark_eV": -13.6, "upper_mark_eV": -4.8}, "In 5p": {"electrons_per_atom": 1.6, "centre_eV": null, "lower_mark_eV": null, "upper_mark_eV": -2.7}, "Te 5s": {"electrons_per_atom": 1.9, "centre_eV": -12.0, "lower_mark_eV": -15.7, "upper_mark_eV": -3.8}, "Te 5p": {"electrons_per_atom": 3.3, "centre_eV": null, "lower_mark_eV": null, "upper_mark_eV": -1.0}, "S 3p": {"electrons_per_atom": 4.9, "centre_eV": -3.26, "lower_mark_eV": -5.9, "upper_mark_eV": -1.9}}, "states_at_the_fermi_level_per_eV_per_atom": 0.051, "mean_states_per_eV_per_atom_in_ranges_from_the_fermi_level": {"−1.5 to 0 eV": 0.078, "−0.3 to 0 eV": 0.061, "0 to 0.3 eV": 0.047, "0 to 1.5 eV": 0.18}, "shares_at_the_fermi_level_percent": {"Te 5p": 47, "S 3p": 32, "Sr 4d": 5, "Te 5s": 1, "In 5p": 1, "the rest": 13}, "states_at_the_fermi_level_per_eV_per_atom_of_its_element": {"Sr 4d": 0.012, "In 5s": 0.002, "In 5p": 0.004, "Te 5s": 0.005, "Te 5p": 0.21, "S 3p": 0.03}}, "structure": {"cell": {"a": 4.253, "b": 17.286, "c": 12.256}, "sites": [["Sr", "4a", 0, 0.1048, 0], ["Sr", "4a", 0, 0.1351, 0.3748], ["In", "4a", 0, 0.4385, 0.2505], ["Te", "4a", 0, 0.2206, 0.6518], ["S", "4a", 0, 0.0449, 0.6414], ["S", "4a", 0, 0.2813, 0.0424], ["S", "4a", 0, 0.3146, 0.3525], ["S", "4a", 0, 0.3593, 0.6847], ["S", "4a", 0, 0.4839, 0.9172]], "relaxed_in": "r²SCAN+rVV10", "starting_structure": "a calculated one from the Alexandria database"}, "ground_state": {"method": "r²SCAN+rVV10", "program": "our DFT code", "energy_above_hull_meV_per_atom": 81, "magnetic_order": "none"}, "notes_on_the_results": {"notes": ["Part of In 5p lies far down, among the s bands, which pull its lower mark down to −13.5 eV, and can pull its centre too, which comes out at −6.93 eV, so neither is given as a value.", "Part of Te 5p lies far down, among the s bands, which pull its lower mark down to −11.3 eV, and can pull its centre too, which comes out at −5.20 eV, so neither is given as a value.", "Within 1.5 eV of the Fermi level the density of states, per eV and atom and averaged over about 0.1 eV, is highest (0.67) at +1.45 eV. Unaveraged, it is under 0.002, as in a gap or a very light band, from about −1.43 to −1.03 eV."]}, "run_times": {"this_property": ["Our DFT code, r²SCAN+rVV10 single point with density of states, 2 runs (18 atoms, 243 k-points, 1,536-point k-mesh for the density of states): 2.8 to 2.9 min each on 16 vCPUs (AMD EPYC).", "Of these, the runs added for the analysis of the shells (methods run: r²SCAN+rVV10) used 45 vCPU-minutes.", "Of these, the runs added for the analysis of the Fermi level (methods run: r²SCAN+rVV10) used 47 vCPU-minutes.", "A calculation may also rest on runs that weren't added for it."]}}